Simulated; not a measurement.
{"formula": "LaYNiIr", "space_group": "Amm2", "property": "Mössbauer parameters", "of": {"nucleus": "193Ir"}, "method": {"name": "r²SCAN", "program": "dft", "known_error": "These runs use's own PAW data, which differ from the ground state's."}, "notes": ["Spin–orbit coupling is left out, which can move the gradients at and beside Ir. In our tests it moved some heavy elements' by next to nothing, and Bi's in Bi₂Se₃ by over half.", "Where the asymmetry is near 1, the signs and Vzz's axis say little."], "structure": {"cell": {"a": 4.137, "b": 3.933, "c": 10.845}, "sites": [["La", "2a", 0, 0, 0], ["Y", "2b", 0.5, 0, 0.2813], ["Ni", "2b", 0.5, 0, 0.5725], ["Ir", "2a", 0, 0, 0.7234]], "relaxed_in": "r²SCAN", "starting_structure": "a calculated one from the Alexandria database"}, "values": {"sites": {"Ir": {"isomer_shift_mm_per_s": 2.37, "quadrupole_splitting_mm_per_s": -2.4, "Vzz_1e21_V_per_m2": -14.1, "asymmetry": 0.82, "Vzz_axis": "along a"}}}, "ground_state": {"method": "r²SCAN", "program": "dft", "energy_above_hull_meV_per_atom": 52, "magnetic_order": "none"}, "notes_on_the_results": {"notes": ["The parameters are for atoms at rest. Velocities are for the γ ray of 73 keV. The splitting has the sign of eQVzz, for the ground level's tabulated quadrupole moment Q of +751 mb (Stone, IAEA, INDC(NDS)-0833, 2021).", "By Löwdin's projections in the DFT code, Ir's d orbitals hold 8.22 electrons, and dxy + dx²−y² − (dxz + dyz)/2 − dz² is 0.00, with z along the axis of Vzz. These counts move charge from anions to cations, so they compare only between sites with like neighbours, and to about 0.03 electron. A positive imbalance makes Vzz more positive, but uneven p orbitals, which aren't counted, often outweigh it.", "The isomer shift is against Ir metal, from the density at the nucleus by a straight line that is fitted to the measured shifts of 7 sites. So few sites make the known error itself unsure, and five of them are complex ions, which we calculated in salts of our own choice."]}, "run_times": {"this_property": ["r²SCAN single point with electric field gradients (4 atoms, 11,760 k-points): 2.0 min on 16 vCPUs (Intel Xeon).", "r²SCAN single point with electric field gradients on a coarser k-mesh as a check (4 atoms, 4,500 k-points): 2.8 min on 4 vCPUs (Intel Xeon).", "r²SCAN single point (4 atoms, 2,352 k-points): 44 s on 4 vCPUs (AMD EPYC).", "Together these used 47 vCPU-minutes."]}}